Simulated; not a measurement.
{"formula": "Y5Mg24", "space_group": "I-43m", "property": "phonon spectrum", "method": {"name": "harmonic phonons by finite displacements in r²SCAN", "program": "The DFT code for the forces and phonopy 4.13 for the interpolation, with our own scripts for the force constants and sums", "known_error": "In our tests on crystals that r²SCAN makes magnetic metals, the highest optical frequency at Γ, without any longitudinal shift, was typically 4% from the measured one and at worst 19% (12 crystals), but it gave a stable ferromagnet (hcp Co) a large imaginary mode in two programs."}, "notes": ["The force constants are from frozen waves at 3 distinct wavevectors, on a superlattice that is at least 19 Å across.", "The electrons are smeared by 0.15 eV, which weakens any anomaly that comes from the Fermi surface.", "The sums over the modes are given whether or not the crystal survives to each temperature, and leave out anharmonicity, thermal expansion, the electrons' part and the spins' part.", "The k-points can move a metal's low modes far: in our tests a denser mesh raised one by half in one metal, and made a large imaginary one real in another.", "The spectrum is that of this magnetic state, and weak moments that the real metal lacks could hide an instability.", "An instability that the Fermi surface causes between the calculated wavevectors could be missed, as could a weak one to a uniform strain.", "The Debye temperature is that of a Debye spectrum with the same mean frequency, and can lie far from the usual one, which rests on the sound waves.", "The dispersion's lines are in the reciprocal axes of the conventional cell, and run from Γ up to the wave that doubles the primitive cell. A point with * is interpolated, which is least sure for the lowest branches, and can make a real mode imaginary."], "caution": "The crystal's structure or ground state is in some doubt; see the notes after the results.", "structure": {"cell": {"a": 11.255}, "sites": [["Y", "2a", 0, 0, 0], ["Y", "8c", 0.1876, 0.1876, 0.1876], ["Mg", "24g", 0.09, 0.09, 0.7189], ["Mg", "24g", 0.1438, 0.1438, 0.4683]], "relaxed_in": "r²SCAN", "starting_structure": "a calculated one from the Materials Project"}, "values": {"has_imaginary_modes": false, "highest_frequency_cm-1": 287, "optical_frequencies_at_gamma_cm-1": [84, 84, 84, 88, 88, 88, 92, 92, 98, 114, 114, 114, 115, 115, 115, 117, 117, 117, 119, 119, 119, 121, 128, 128, 129, 129, 129, 137, 137, 137, 151, 151, 151, 154, 154, 154, 154, 160, 160, 160, 164, 164, 164, 166, 166, 166, 167, 168, 168, 177, 177, 186, 186, 186, 196, 196, 196, 200, 200, 200, 203, 211, 211, 211, 211, 211, 244, 244, 254, 254, 254, 257, 257, 257, 263, 271, 271, 271, 275, 275, 275, 275, 275, 287], "frequencies_at_zone_boundary_cm-1": {"N": [50, 59, 70, 72, 86, 87, 89, 92, 92, 95, 97, 101, 102, 103, 105, 112, 112, 112, 113, 115, 115, 118, 121, 125, 126, 126, 128, 129, 130, 131, 134, 135, 140, 142, 144, 145, 148, 152, 155, 156, 157, 159, 159, 164, 165, 165, 166, 167, 168, 171, 172, 172, 175, 176, 183, 185, 191, 193, 195, 196, 197, 200, 202, 203, 208, 211, 212, 214, 216, 246, 247, 252, 253, 254, 256, 256, 257, 267, 267, 271, 272, 272, 273, 276, 276, 278, 284], "H": [58, 58, 58, 74, 74, 74, 83, 83, 83, 100, 100, 100, 100, 100, 109, 114, 114, 114, 118, 118, 118, 128, 128, 128, 128, 128, 128, 136, 136, 136, 138, 138, 149, 152, 152, 152, 154, 154, 156, 156, 156, 157, 163, 163, 163, 167, 167, 171, 171, 171, 174, 174, 174, 175, 175, 175, 184, 184, 188, 188, 188, 192, 210, 210, 210, 211, 213, 213, 213, 247, 247, 247, 254, 254, 260, 260, 260, 268, 268, 268, 268, 268, 275, 278, 278, 278, 285]}, "dispersion_cm-1": {"(ζ, 0, 0)": {"ζ = 0": [0, 0, 0, 84, 84, 84, 88, 88, 88, 92, 92, 98, 114, 114, 114, 115, 115, 115, 117, 117, 117, 119, 119, 119, 121, 128, 128, 129, 129, 129, 137, 137, 137, 151, 151, 151, 154, 154, 154, 154, 160, 160, 160, 164, 164, 164, 166, 166, 166, 167, 168, 168, 177, 177, 186, 186, 186, 196, 196, 196, 200, 200, 200, 203, 211, 211, 211, 211, 211, 244, 244, 254, 254, 254, 257, 257, 257, 263, 271, 271, 271, 275, 275, 275, 275, 275, 287], "ζ = 1/2*": [41, 41, 68, 79, 81, 81, 82, 91, 91, 92, 96, 103, 108, 108, 108, 109, 109, 109, 115, 115, 117, 120, 123, 123, 124, 126, 130, 130, 133, 134, 134, 139, 144, 146, 149, 149, 152, 155, 156, 157, 157, 159, 159, 162, 164, 164, 167, 167, 170, 171, 171, 171, 172, 177, 183, 183, 190, 190, 192, 193, 195, 203, 204, 205, 205, 212, 213, 214, 214, 244, 249, 252, 252, 254, 257, 257, 257, 265, 270, 270, 272, 272, 274, 276, 276, 278, 285], "ζ = 1": [58, 58, 58, 74, 74, 74, 83, 83, 83, 100, 100, 100, 100, 100, 109, 114, 114, 114, 118, 118, 118, 128, 128, 128, 128, 128, 128, 136, 136, 136, 138, 138, 149, 152, 152, 152, 154, 154, 156, 156, 156, 157, 163, 163, 163, 167, 167, 171, 171, 171, 174, 174, 174, 175, 175, 175, 184, 184, 188, 188, 188, 192, 210, 210, 210, 211, 213, 213, 213, 247, 247, 247, 254, 254, 260, 260, 260, 268, 268, 268, 268, 268, 275, 278, 278, 278, 285]}, "(ζ, ζ, 0)": {"ζ = 0": [0, 0, 0, 84, 84, 84, 88, 88, 88, 92, 92, 98, 114, 114, 114, 115, 115, 115, 117, 117, 117, 119, 119, 119, 121, 128, 128, 129, 129, 129, 137, 137, 137, 151, 151, 151, 154, 154, 154, 154, 160, 160, 160, 164, 164, 164, 166, 166, 166, 167, 168, 168, 177, 177, 186, 186, 186, 196, 196, 196, 200, 200, 200, 203, 211, 211, 211, 211, 211, 244, 244, 254, 254, 254, 257, 257, 257, 263, 271, 271, 271, 275, 275, 275, 275, 275, 287], "ζ = 1/4*": [29, 37, 55, 74, 83, 87, 88, 90, 91, 94, 96, 100, 105, 108, 110, 110, 114, 115, 116, 116, 117, 119, 119, 121, 123, 125, 127, 128, 131, 133, 135, 138, 139, 147, 147, 149, 153, 154, 156, 156, 157, 159, 160, 162, 162, 165, 165, 166, 168, 170, 170, 171, 173, 176, 185, 189, 190, 193, 195, 197, 198, 200, 200, 202, 208, 212, 212, 213, 214, 245, 246, 253, 254, 254, 256, 257, 257, 264, 270, 271, 272, 273, 273, 275, 276, 277, 285], "ζ = 1/2": [50, 59, 70, 72, 86, 87, 89, 92, 92, 95, 97, 101, 102, 103, 105, 112, 112, 112, 113, 115, 115, 118, 121, 125, 126, 126, 128, 129, 130, 131, 134, 135, 140, 142, 144, 145, 148, 152, 155, 156, 157, 159, 159, 164, 165, 165, 166, 167, 168, 171, 172, 172, 175, 176, 183, 185, 191, 193, 195, 196, 197, 200, 202, 203, 208, 211, 212, 214, 216, 246, 247, 252, 253, 254, 256, 256, 257, 267, 267, 271, 272, 272, 273, 276, 276, 278, 284]}, "(ζ, ζ, ζ)": {"ζ = 0": [0, 0, 0, 84, 84, 84, 88, 88, 88, 92, 92, 98, 114, 114, 114, 115, 115, 115, 117, 117, 117, 119, 119, 119, 121, 128, 128, 129, 129, 129, 137, 137, 137, 151, 151, 151, 154, 154, 154, 154, 160, 160, 160, 164, 164, 164, 166, 166, 166, 167, 168, 168, 177, 177, 186, 186, 186, 196, 196, 196, 200, 200, 200, 203, 211, 211, 211, 211, 211, 244, 244, 254, 254, 254, 257, 257, 257, 263, 271, 271, 271, 275, 275, 275, 275, 275, 287], "ζ = 1/2*": [75, 75, 75, 77, 77, 80, 80, 80, 98, 98, 98, 106, 107, 107, 107, 110, 110, 110, 113, 113, 119, 123, 123, 123, 124, 127, 127, 127, 133, 133, 135, 135, 135, 138, 138, 138, 143, 143, 143, 156, 156, 160, 160, 160, 167, 167, 167, 168, 171, 171, 171, 174, 174, 174, 182, 193, 193, 193, 196, 196, 196, 199, 199, 210, 210, 210, 214, 214, 214, 245, 245, 253, 253, 253, 256, 256, 256, 269, 269, 269, 272, 272, 272, 277, 277, 277, 283], "ζ = 1": [58, 58, 58, 74, 74, 74, 83, 83, 83, 100, 100, 100, 100, 100, 109, 114, 114, 114, 118, 118, 118, 128, 128, 128, 128, 128, 128, 136, 136, 136, 138, 138, 149, 152, 152, 152, 154, 154, 156, 156, 156, 157, 163, 163, 163, 167, 167, 171, 171, 171, 174, 174, 174, 175, 175, 175, 184, 184, 188, 188, 188, 192, 210, 210, 210, 211, 213, 213, 213, 247, 247, 247, 254, 254, 260, 260, 260, 268, 268, 268, 268, 268, 275, 278, 278, 278, 285]}}, "density_of_states": {"bin_width_cm-1": 20, "percent_of_modes": [0, 0, 2, 3, 8, 12, 12, 11, 14, 9, 8, 0, 9, 10, 1]}, "mean_frequency_cm-1": 168, "mean_frequency_by_element_cm-1": {"Y": 108, "Mg": 181}, "debye_temperature_of_the_mean_frequency_K": 323, "widest_gap_cm-1": 28, "branch_groups": [{"branches": 69, "range_cm-1": [0, 216], "kinetic_energy_percent": {"Mg": 79, "Y": 21}}, {"branches": 18, "range_cm-1": [244, 287], "kinetic_energy_percent": {"Mg": 99}}], "zero_point_energy_meV_per_atom": 31.3, "vibrational_free_energy_meV_per_atom": {"50 K": 31, "100 K": 28, "200 K": 10, "298 K": -19, "600 K": -151, "1000 K": -385}, "vibrational_entropy_J_per_K_mol_atoms": {"50 K": 2.7, "100 K": 10.4, "200 K": 23.7, "298 K": 32.7, "600 K": 49.6, "1000 K": 62.2}, "isochoric_heat_capacity_J_per_K_mol_atoms": {"50 K": 6.5, "100 K": 15.7, "200 K": 21.9, "298 K": 23.5, "600 K": 24.6, "1000 K": 24.8}, "isochoric_specific_heat_at_298_K_J_per_g_K": 0.662, "mean_on_site_force_constant_N_per_m": {"Y": 69, "Mg": 52}, "rms_displacement_along_one_axis_at_298_K_Å": {"Y": 0.101, "Mg": 0.123}, "rms_displacement_along_one_axis_at_0_K_Å": {"Y": 0.044, "Mg": 0.066}}, "ground_state": {"method": "r²SCAN", "program": "dft", "energy_above_hull_meV_per_atom": 10, "magnetic_order": "ferromagnetic", "kind_of_order_is_decided_in_this_method": false}, "notes_on_the_results": {"notes": ["The zone's boundary is listed only where a wave doubles the cell. The softest mode there has 50% of its kinetic energy on Mg and 50% on Y, and moves the atoms mostly across the wavevector.", "The forces are those of its calculated ferromagnetic order at 0 K.", "The remaining notes are on the crystal's structure and ground state.", "The magnetic order is undecided, since the lowest states are too close to rank with confidence. DFT often gives a metal weak moments that the real one lacks, so this one's may not be real."]}, "run_times": {"this_property": ["r²SCAN single point, 11 runs (29 atoms, 6×6×6 k-mesh, spin-polarised): 1.8 to 17 min each on 16 vCPUs, summing to 2.1 h.", "r²SCAN single point, 30 runs (58 atoms, 108 k-points, spin-polarised): 9.1 to 34 min each on 32 vCPUs, summing to 7.1 h.", "phonopy, phonon spectrum and thermal properties from given force constants (29 atoms): 2 s on 4 vCPUs (AMD EPYC).", "phonopy, phonon density of states from given force constants (29 atoms): 2 s on 4 vCPUs (AMD EPYC).", "phonopy, phonon dispersion from given force constants (29 atoms): 2 s on 4 vCPUs (AMD EPYC).", "Together these used 260 vCPU-hours."]}}